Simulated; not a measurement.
{"material": "amorphous Ge₂₁As₂₀S₅₉", "nominal_atomic_percent": {"As": 20.0, "Ge": 21.0, "S": 59.0}, "how_its_cells_were_made": "A learned potential (a NEP) cooled 6 melts of about 100 atoms (starting temperature 1200 K) at 0.7 K/ps, under 0.3 GPa, and another, PET-MAD, annealed them. VASP, in r²SCAN+rVV10 without spin, then relaxed each glass's atoms and volume at 0 K. The melts were cooled under a load, which was chosen to bring six trial glasses near their measured densities. So fast a quench leaves more disorder than a real glass has, and the composition may really crystallise or unmix.", "cell": "Number 6 of 6. One cell's values scatter about the glass's.", "atoms_in_the_cell": {"As": 20, "Ge": 21, "S": 59}, "structure": {"method": "A learned potential's quench, last relaxed in r²SCAN+rVV10 by our DFT code.", "cubic_cell_side_angstrom": 13.965, "positions_angstrom": {"As": [[0.71, 11.27, 11.85], [9.95, 12.85, 7.4], [2.79, 6.57, 1.75], [7.3, 10.92, 8.8], [4.64, 3.94, 0.82], [11.21, 0.88, 6.49], [2.28, 1.66, 9.27], [11.21, 13.85, 2.03], [7.6, 11.73, 3.12], [2.91, 0.96, 5.72], [2.69, 2.27, 0.43], [4.83, 10.28, 8.37], [8.79, 0.7, 1.58], [4.92, 6.68, 13.81], [12.55, 11.49, 3.77], [0.11, 12.84, 7.08], [7.26, 8.15, 2.78], [0.16, 13.7, 11.74], [1.89, 4.08, 10.04], [5.53, 6.98, 4.2]], "Ge": [[7.76, 9.24, 5.83], [10.34, 12.15, 0.47], [10.0, 1.35, 9.73], [0.27, 3.9, 2.11], [11.75, 6.79, 13.3], [4.49, 13.36, 6.81], [0.55, 6.36, 7.75], [0.29, 9.58, 8.84], [5.93, 8.93, 11.34], [4.84, 5.7, 10.72], [13.45, 8.63, 5.67], [10.75, 4.21, 1.33], [7.56, 4.57, 2.76], [2.32, 12.87, 0.44], [3.99, 12.55, 3.52], [10.6, 3.97, 11.78], [7.49, 3.58, 10.15], [11.98, 11.5, 7.38], [5.41, 2.28, 7.69], [11.23, 9.57, 13.34], [1.3, 6.33, 4.07]], "S": [[8.31, 12.98, 0.11], [3.95, 11.59, 5.52], [13.96, 12.91, 4.81], [3.71, 2.95, 6.39], [4.27, 0.76, 3.88], [3.86, 4.83, 2.71], [10.58, 12.61, 3.81], [2.74, 11.33, 12.86], [6.86, 3.95, 8.03], [5.49, 11.51, 2.27], [7.75, 0.01, 3.46], [13.64, 4.68, 4.08], [12.04, 9.93, 8.96], [0.25, 4.27, 8.45], [1.36, 11.33, 9.68], [12.46, 5.18, 11.96], [7.51, 11.43, 5.39], [13.14, 0.83, 7.69], [11.44, 6.3, 1.49], [11.25, 11.59, 12.44], [9.35, 4.86, 10.17], [10.03, 7.93, 12.41], [12.5, 2.88, 1.07], [1.15, 5.38, 0.64], [6.43, 2.91, 1.74], [11.5, 2.01, 11.25], [2.18, 0.67, 11.32], [4.51, 1.59, 9.63], [0.34, 13.86, 0.02], [8.97, 8.19, 4.3], [0.84, 7.6, 9.63], [2.15, 6.47, 6.21], [10.15, 2.38, 7.76], [8.63, 9.23, 7.88], [2.1, 11.93, 2.45], [5.98, 4.01, 11.71], [5.78, 8.2, 6.03], [10.38, 10.09, 1.37], [0.05, 8.29, 3.63], [10.41, 13.15, 9.59], [6.78, 5.15, 4.75], [7.76, 6.41, 1.48], [9.33, 3.85, 13.6], [3.97, 0.42, 0.51], [13.19, 8.49, 13.43], [6.5, 7.09, 10.18], [7.55, 10.43, 10.95], [1.04, 9.81, 6.74], [12.56, 6.95, 6.8], [11.69, 10.15, 5.48], [9.59, 3.64, 3.16], [6.46, 0.54, 6.77], [3.62, 5.08, 8.94], [7.95, 1.46, 10.6], [3.37, 6.42, 12.18], [4.41, 12.47, 8.85], [1.69, 2.21, 2.46], [5.54, 8.91, 13.51], [4.07, 9.63, 10.36]]}}, "density": {"method": "The volume that VASP's r²SCAN+rVV10 gave after the learned potential's quench.", "known_error": "It was about 4% under the measured density in 32 chalcogenide glasses and films.", "g_per_cm3": 3.0}, "thermal_conductivity": {"method": "Calculated by the harmonic theory of Allen and Feldman, in r²SCAN+rVV10 without spin, by our plane-wave PAW DFT code. That relaxed the cell's atoms again at its volume, to 0.003 eV/Å, and found its force constants by perturbation theory, at 300 eV and Γ. They were interpolated to 4×4×4 wavevectors, with the long-ranged forces of the Born charges. A mode's diffusivity sums its couplings to the others by the heat flux, and we gave that sum's delta function a Gaussian's standard deviation of 0.58 meV, which is four spacings of the lower half of the modes. The modes have Bose–Einstein statistics, and the structure is frozen at every temperature. Anharmonicity, the long free paths of sound waves, any electrons' heat and a film's interfaces are left out.", "known_error": "It usually reads low, and it failed its check on changes. For about 35 chalcogenide glasses and films at room temperature, it gave a median of about 0.75 of the measured value, and 0.6 to 1.15 for eight in ten. Most bulk selenides read about 0.7, as did Ge₂Sb₂Te₅, the best-measured film, while one laboratory's films and two Te-rich glasses mostly read high. It followed the changes among bulk Ge–Ga–Se glasses, but among like tellurides it did worse than assuming none. Other temperatures are unchecked, and many such glasses soften or crystallise below 600 K.", "cautions": ["Some of these results are doubtful; see the notes after them."], "at_300_k_w_per_m_k": 0.201, "along_x_y_and_z_at_300_k_w_per_m_k": [0.161, 0.227, 0.214], "by_temperature_w_per_m_k": {"100 K": 0.16, "150 K": 0.18, "200 K": 0.191, "250 K": 0.197, "300 K": 0.201, "400 K": 0.205, "500 K": 0.207, "600 K": 0.208}, "notes_on_the_results": {"cautions": ["In this cell, some interpolated modes away from Γ are imaginary, and are left out."]}}, "dielectric_response": {"method": "Perturbation theory in r²SCAN+rVV10 by our DFT code, on one shifted k-point, with the ions' part from the harmonic modes at Γ. One soft mode can dominate that part in a cell.", "known_error": "These weren't checked against measurements, and defect levels in a quenched cell's gap can inflate them. In 99 chalcogenide cells the electronic constant was a median 6% above that of a method in VASP, and the static one 9%.", "electronic_dielectric_constant": 5.49, "static_dielectric_constant": 8.79, "mean_born_charges_e": {"As": 1.21, "Ge": 2.57, "S": -1.32}}, "run_times": ["r²SCAN+rVV10 relaxation, perturbation theory with a field and Allen–Feldman sums in our DFT code (100 atoms): 747 s on 16 vCPUs (AMD EPYC)."]}